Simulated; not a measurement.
{"formula": "Na2GaRhO4", "space_group": "P2/m", "property": "refractive index and optical absorption", "method": {"name": "r²SCAN by independent particles, moved to HSE06's gap, without excitons, local fields, phonons or spin–orbit coupling", "program": "dft", "known_error": "In our tests on 54 crystals with direct gaps over 1.2 eV, it missed the refractive index measured below the gap by 3% on average, while Abbe numbers were about a quarter too high, and absorption near the edge was often only half the measured."}, "notes": ["If this gap lies between the filled and the empty d levels of Rh, excitations within that shell can absorb light far below it.", "The onsets share the error of HSE06's gap. In our tests on 13 compounds of Ru, Rh or Os without moments, to which it gave under 2.3 eV, HSE06's gap was always wider than the measured one, by 0.35 eV on average.", "Coordinates of k are in the reciprocal axes of the conventional cell.", "The remaining notes are on the crystal's structure and ground state.", "In our tests on compounds of Rh, Ir, Pd, Pt or Au with oxygen or a halogen, the gap in r²SCAN was typically 30 to 50% narrower than HSE06's, which may itself be too wide."], "values": {"refractive_index_at_long_wavelengths": 2.02, "electronic_permittivity": 4.09, "refractive_index_at_589_nm": 2.07, "refractive_index_at_589_nm_by_polarisation": {"perpendicular to the ab plane": 1.93, "along a": 2.14, "along b": 2.14}, "birefringence_at_long_wavelengths": 0.185, "birefringence_at_589_nm": 0.211, "abbe_number": 26, "onset_of_direct_absorption_at_1_per_μm_eV": 3.92, "onset_above_band_gap_eV": 0.54, "onset_of_direct_absorption_at_10_per_μm_eV": 4.2, "direct_absorption_at_589_nm_per_μm": 0, "efficiency_of_an_ideal_solar_cell_0.5_μm_thick_by_direct_absorption_percent": 0.1}, "structure": {"cell": {"a": 5.274, "b": 3.042, "c": 5.51, "beta": 108.42}, "sites": [["Na", "1a", 0, 0, 0], ["Na", "1e", 0.5, 0.5, 0], ["Ga", "1f", 0, 0.5, 0.5], ["Rh", "1g", 0.5, 0, 0.5], ["O", "2m", 0.227, 0, 0.7015], ["O", "2n", 0.258, 0.5, 0.3018]], "relaxed_in": "r²SCAN", "starting_structure": "a calculated one from the Alexandria database"}, "ground_state": {"method": "r²SCAN", "program": "dft", "energy_above_hull_meV_per_atom": 2, "magnetic_order": "none"}, "notes_on_the_results": {"notes": ["Every transition is moved up by 1.53 eV, which makes the least direct gap 3.38 eV, as in HSE06. That is also its band gap.", "The transition across r²SCAN's least direct gap, at the zone-boundary point k = (0.5, 0, −0.5), is forbidden or nearly so: its Kane energy 2|p|²/m is under 0.01 eV. The first transition at that point whose mean Kane energy is 1 eV or more lies 2.46 eV higher.", "Direct absorption that is under 1 per μm, but can still matter in a thick piece, begins at the least direct gap of 3.38 eV.", "Some polarisation reaches 1 per μm at 3.91 eV, and at 4.09 eV all of them do, a spread of 0.18 eV. The first polarisation lies nearly perpendicular to the bc plane and the last at 19° from c, 80° apart.", "Up to 10 eV, the mean ε₂, smoothed by 0.1 eV, has peaks of 2.0 at 4.7 eV and 7.7 at 7.0 eV."]}, "run_times": {"this_property": ["HSE06 single point with band energies (8 atoms, 120 k-points, bands at 6 k-points): 12 s on 16 vCPUs (Intel Xeon).", "r²SCAN single point with independent-particle optics (8 atoms, 200 k-points, 100-point k-mesh for the optics, 62 bands, k·p interpolation between the k-points): 50 s on 4 vCPUs (Intel Xeon).", "r²SCAN single point with independent-particle optics (8 atoms, 200 k-points, 1 k-point for the optics, 17 empty bands): 17 s on 4 vCPUs (Intel Xeon).", "Together these used 7.7 vCPU-minutes."]}}